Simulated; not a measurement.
{"formula": "LaRh2GeSi", "space_group": "I4mm", "property": "relaxed structure and formation energy", "method": {"name": "r²SCAN", "program": "dft", "known_error": "On alloys and other crystals with few anions or none in our tests, it missed measured formation enthalpies by 0.05 eV per atom and volumes by 1.5% on average. Its competing phases and elements may have used any of our builds. Put on one zero, their energies agreed within 0.13 meV per atom in nine of ten, but about one magnetic run in fifty ended in another state."}, "notes": ["A learned potential took the relaxation's first steps, and DFT finished it. No distortion of lower symmetry was looked for, except any that an order of spins or orbitals brings, so the crystal may be unstable against one.", "The hull is built from a list of measured and predicted phases of these elements, in the same method. Most of those were relaxed by a learned potential and then loosely by DFT, which in a few left the potential's cell as it was.", "In our tests the cohesive energies of 22 transition metals missed by 0.4 eV per atom on average, and a compound carries its elements' errors in proportion.", "The states at the Fermi level are averaged over about 0.1 eV.", "The formation energy is relative to double hcp La, fcc Rh, diamond Ge and diamond Si.", "Our list of phases has no other structure of this formula, so none was compared."], "values": {"formation_energy_eV_per_atom": -1.054, "energy_above_hull_meV_per_atom": 0, "cohesive_energy_eV_per_atom": 5.73, "band_gap_eV": 0.0, "states_at_fermi_level_per_eV_per_atom": 0.49, "unenhanced_sommerfeld_coefficient_mJ_per_K2_per_mol_of_atoms": 1.15, "density_g_per_cm3": 8.15, "volume_Å3_per_atom": 18.15, "magnetic_order": "none", "dimensions_of_bonding": 3, "is_polar": true, "nearest_neighbours_Å": {"Rh–Si": 2.38, "Rh–Ge": 2.49, "La–Ge": 3.22}, "neighbours": {"La": "4 Ge at 3.22 Å, 4 Si at 3.26 Å and 8 Rh (4 at 3.30 and 4 at 3.40 Å) [1 more Si at 3.86 Å]", "Rh": "2 Si at 2.38 Å, 2 Ge at 2.49 Å, 4 Rh at 2.94 Å and 4 La (2 at 3.30 and 2 at 3.40 Å)", "Ge": "4 Rh at 2.49 Å, 1 Si at 2.73 Å and 4 La at 3.22 Å", "Si": "4 Rh at 2.38 Å, 1 Ge at 2.73 Å and 4 La at 3.26 Å [1 more La at 3.86 Å]"}, "lowest_mixture_of_other_formulas": [{"formula": "LaRh2Ge2", "space_group": "I4/mmm", "share_of_atoms": 0.5, "formation_energy_eV_per_atom": -0.967, "structure_is_from": "the Materials Project"}, {"formula": "LaRh2Si2", "space_group": "I4/mmm", "share_of_atoms": 0.5, "formation_energy_eV_per_atom": -1.129, "structure_is_from": "the Materials Project"}], "energy_above_that_mixture_meV_per_atom": -5}, "structure": {"cell": {"a": 4.153, "c": 10.524}, "sites": [["La", "2a", 0, 0, 0], ["Rh", "4b", 0, 0.5, 0.2443], ["Ge", "2a", 0, 0, 0.3742], ["Si", "2a", 0, 0, 0.6335]], "relaxed_in": "r²SCAN", "before_relaxation": {"source": "a calculated one from the Open Quantum Materials Database", "space_group": "I4mm", "cell": {"a": 4.184, "c": 10.47}, "sites": [["La", "2a", 0, 0, 0], ["Rh", "4b", 0, 0.5, 0.2442], ["Ge", "2a", 0, 0, 0.3774], ["Si", "2a", 0, 0, 0.6309]]}}, "notes_on_the_results": {"notes": ["The relaxed crystal is itself among the listed phases, one built by analogy with a form of CeRh₂GeSi.", "No lower state came from starting with parallel or opposed spins."]}, "run_times": {"relaxation_and_ground_state": ["The learned potential PET-MAD, first guess at the structure, which DFT may not use (5 atoms): 17 s on 4 vCPUs (Intel Xeon).", "r²SCAN single point, 12 runs: from 4 s (5 atoms, 400 k-points, light settings) to 21 s (10 atoms, 200 k-points, spin-polarised, light settings) on 4 vCPUs (AMD EPYC), summing to 2.4 min.", "r²SCAN relaxation, 2 runs (5 atoms): 14 s (972 k-points, 4 steps) and 15 s (400 k-points, 6 steps) on 4 vCPUs (AMD EPYC).", "r²SCAN single point with band energies (5 atoms, 512 k-points, bands at 210 k-points): 18 s on 4 vCPUs (AMD EPYC).", "Together these used 14 vCPU-minutes."]}}